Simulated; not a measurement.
{"fragment": "CH3NHCH", "formula": "C2H5N", "face": "Cu(111)", "about": "Part of a network of reactions for the thermal atomic layer deposition of Cu on itself. The slab was cut from the crystal at rev-vdW-DF2's lattice (a = 3.608 Å), and is 6.2 Å thick, with its lowest 50% of atoms held. In rev-vdW-DF2's tests of this slab with Cl, CO and an adatom, a finer k-mesh than the energies' moved an energy of adsorption by up to 0.02 eV (1.4%), a wider cell (where the site was the same) by 0.03 eV (2.2%), and more held layers by 0.04 eV (3.0%), where the percentages are of those energies' mean size.", "method": "Plane-wave PAW DFT. rev-vdW-DF2 made the structures and vibrations, from starts that learned potentials proposed, and r²SCAN+rVV10, optB88-vdW and RPBE are single points on those structures. optB88-vdW is close kin to rev-vdW-DF2, so their agreement shows little, and RPBE has no dispersion, so it binds large fragments too weakly. A star marks what is adsorbed. Each fragment is alone in its cell on a clean face, where a film that grows is crowded and rough. Energies are electronic, with no zero-point energy unless they say so. The slab is Cu64, with its lowest 32 atoms held, in a cell of 0.90 nm² by 25 Å, with a dipole correction. Its k-mesh is 2×2 shifted for structures and 4×4 shifted for energies, which are extrapolated from a Gaussian smearing of 0.2 eV. Each energy had a search for lower electronic states. rev-vdW-DF2's also tested for a magnet, and the other methods have spin only where it found one. Free molecules and solids were relaxed in rev-vdW-DF2 too, in cells and meshes of their own, and each method has one cutoff for them and the slab. Atoms count as bonded within 1.22 times the sum of their covalent radii plus 0.1 Å, and hollows of different stacking aren't told apart. Wavenumbers are with the slab held still, so by the reduced mass the stretch of a bond to one of its atoms is too low, by up to about half where that atom is much the lighter.", "search": "The learned potential PET-MAD relaxed 112 starts, which were made by docking it at random sites. It then tried 64 changes to the lowest. Another learned potential relaxed 144 more starts. DFT relaxed 5 of the proposed structures.", "known_errors": ["Against 9 binding energies of H, O and small molecules on Ru, Rh and Ir, derived from measurements, the mean absolute error was 0.33 eV (29% of the mean size) in rev-vdW-DF2, 0.49 (43%) in r²SCAN+rVV10, 0.33 (29%) in optB88-vdW and 0.29 (25%) in RPBE. In rev-vdW-DF2, all of them were too strong. RPBE's error is mostly that of NH₃ and two alkanes, which it binds too weakly or not at all. In rev-vdW-DF2, 7 differences between them of over 0.2 eV (0.61 on average) were 25% off, and 100% had the right sign. So rev-vdW-DF2 missed our pass mark (0.2 eV and 25%, with differences under 50% off and 85% right in sign). Trends between faces are barely tested. No measured case had a halogen, a precursor or a large ligand, or was on Mo or a compound.", "A random 75 early fragments were searched again, about three times as hard and from another seed. In rev-vdW-DF2 that found a state over 0.1 eV lower (3% of a mean formation energy) in 6 of them, by at most 0.8 eV. The larger ones among them had had about 50 to 65 starts on PET-MAD, where later ones have 112."], "formation_energy_eV": {"reaction": "2 CH4(g) + NH3(g) → CH3NHCH* + 3 H2(g)", "rev-vdW-DF2": 2.72, "r²SCAN+rVV10": 2.89, "optB88-vdW": 2.69, "RPBE": 3.65, "range": "0.96 eV, 32% of their mean size (0.20 eV without RPBE)", "signs": "agree"}, "in_rev-vdW-DF2": {"bonded": "C to 2 Cu", "bonds_to_the_slab_Å": {"C1–Cu(s)": [1.99, 2.18]}, "own_bonds_Å": {"C1–H2": 1.1, "C1–N3": 1.34, "N3–H4": 1.03, "N3–C5": 1.45, "C5–H6": 1.1, "C5–H7": 1.1, "C5–H8": 1.1}, "bader_charge_e": 0.0, "bader_charges_e": {"C1": 0.25, "H2": 0.03, "N3": -1.1, "H4": 0.38, "C5": 0.34, "H6": 0.03, "H7": 0.04, "H8": 0.04}, "work_function_eV": {"clean": 5.02, "with_it": 3.68}, "d_band_centre_of_the_bonded_atoms_when_clean_eV": -2.44, "largest_move_of_a_slab_atom_Å": 0.14, "wavenumbers_cm-1": "41 55 101 107 157 179 250 572 592 904 952 1086 1102 1264 1322 1403 1427 1440 1501 2931 2933 2999 3046 3291", "poses_and_their_eV_above_it_on_the_structures_mesh": [["C to 2 Cu", 0.0], ["C to 1 Cu", 0.02], ["C to 1 Cu", 0.06], ["C to 2 Cu", 0.07]], "structure_Å": "C1 0.00 0.00 1.75; H2 0.86 0.49 2.23; N3 -0.96 -0.19 2.66; H4 -1.83 -0.64 2.34; C5 -0.98 0.35 4.01; H6 -1.33 -0.41 4.72; H7 0.04 0.66 4.28; H8 -1.65 1.22 4.06; Cu(s) 0.30 -1.12 0.14; Cu(s) -0.92 1.07 0.09"}, "run_times": ["a search for a fragment's poses with the learned potential PET-MAD (72 atoms): 712 s on 16 vCPUs (Intel Xeon).", "relaxations with a learned potential, and not DFT (72 atoms): 15 s on one shared H100.", "rev-vdW-DF2 relaxation of a slab, 6 runs (64 to 72 atoms): 33 to 673 s each on 16 vCPUs (AMD EPYC, Intel Xeon).", "rev-vdW-DF2 single point on a slab, with a search for lower electronic states, 4 runs (64 to 72 atoms): 22 to 781 s each on 16 vCPUs (AMD EPYC).", "r²SCAN+rVV10 single point on a slab, with a search for lower electronic states, 2 runs (64 to 72 atoms): 210 to 262 s each on 16 vCPUs (AMD EPYC).", "optB88-vdW single point on a slab, with a search for lower electronic states, 2 runs (64 to 72 atoms): 73 to 78 s each on 16 vCPUs (AMD EPYC, Intel Xeon).", "RPBE single point on a slab, with a search for lower electronic states, 2 runs (64 to 72 atoms): 50 to 91 s each on 16 vCPUs (AMD EPYC, Intel Xeon).", "rev-vdW-DF2 force constants of an adsorbate by finite differences in the DFT code, 2 runs (72 atoms): 431 to 546 s each on 16 vCPUs (Intel Xeon)."]}